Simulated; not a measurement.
{"formula": "Li2AgVCl6", "space_group": "R3", "property": "magnetocrystalline anisotropy and orbital moments", "method": {"name": "r²SCAN with spin–orbit coupling, by second variation with a local stand-in for r²SCAN's exchange–correlation kernel in the spins' response", "program": "dft", "known_error": "Our tests hardly cover such a crystal, and so don't give its error."}, "notes": ["These values belong to the calculated collinear order, which may well not be the real one, and another order would have others.", "Orbital moments are means over a site's atoms, within atomic spheres, in second variation, and positive where parallel to the atom's spin.", "The finest k-mesh has 784 points, with 119 empty bands and a smearing of 0.05 eV.", "The anisotropy is for 0 K, and includes the dipolar energy. We haven't tested the orbital moments against measurements.", "The remaining notes are on the crystal's structure and ground state.", "In our tests on five chlorides and bromides, the gap in r²SCAN with a U was up to 1.5 eV too narrow.", "r²SCAN+U can choose the wrong magnetic order, or give one to a crystal that really has none."], "caution": "Some of these results are doubtful; see the notes after them.", "structure": {"cell": {"a": 6.381, "c": 17.503}, "sites": [["Li", "3a", 0, 0, 0], ["Li", "3a", 0, 0, 0.4853], ["Ag", "3a", 0, 0, 0.194], ["V", "3a", 0, 0, 0.6789], ["Cl", "9b", 0.0077, 0.3215, 0.7519], ["Cl", "9b", 0.0225, 0.7135, 0.5944]], "relaxed_in": "r²SCAN+U (U = 1 eV on V)", "starting_structure": "a calculated one from the Alexandria database"}, "values": {"anisotropy_constant_MJ_per_m3": -0.087, "anisotropy_energy_meV_per_magnetic_atom": -0.11, "easy_plane_at_right_angles_to": "c", "direction_is_clear_of_the_known_error": null, "spin_magnetisation_T": 0.11, "orbital_moments_μB": {"spins along c": {"V": -0.022}, "spins along a": {"V": -0.036}}}, "ground_state": {"method": "r²SCAN+U", "program": "dft", "energy_above_hull_meV_per_atom": 18, "magnetic_order": "ferromagnetic", "kind_of_order_is_decided_in_this_method": false}, "notes_on_the_results": {"notes": ["These values may be far off, even in sign, since it is an insulator whose V has 2 of one spin's d orbitals, and none of the other's, over 80% full.", "Spin–orbit coupling is added to the collinear state by second variation. In r²SCAN the spin moments within atomic spheres are V 1.75 μB. This calculation leaves out the U, so its moments and gap differ from the ground state's. Without spin–orbit coupling, and on a rough k-mesh, the gap is about 0.7 eV.", "The spins come out lying in the plane at right angles to c. Along c they cost 0.112 meV per magnetic atom more, so K = −0.087 MJ/m³. In our tests on insulators semilocal functionals have missed by as much as this K, so which direction is easiest is in some doubt.", "In meV per magnetic atom, the energy along a less that along c is made of −0.112 from spin–orbit coupling in second variation and −0.001 from the dipolar fields of every atom's moment, an anion's too (without a sample's shape). Half the change in each element's spin–orbit energy is Li +0.000, Ag +0.008, V −0.094, Cl −0.024. That splits what two elements cause together equally between them, and would add up to the first part if second order were exact.", "The anisotropy field 2|K|/M would be 1.94 T, but no field, magnetic hardness or energy product is given as a value where μ₀M is under 0.2 T.", "The DFT code's own check of how the spins respond is poor here, so second variation may be far off a self-consistent result.", "The remaining notes are on the crystal's structure and ground state.", "The magnetic order is undecided, since the lowest states are too close to rank with confidence.", "The gap depends on the order: in r²SCAN+U and on the same k-points, another state, with opposed spins and no net moment, has a gap that is 0.12 eV wider."]}, "run_times": {"this_property": ["r²SCAN single point with force-theorem magnetic anisotropy, 2 runs (10 atoms, spin-polarised): 1.8 min (4×4×4 k-mesh) and 2.5 min (98 k-points) on 4 vCPUs (Intel Xeon).", "r²SCAN single point with force-theorem magnetic anisotropy (10 atoms, 98 k-points, 784-point k-mesh for the non-self-consistent bands, spin-polarised): 2.0 min on 16 vCPUs (Intel Xeon).", "pymatgen, Ewald sums of magnetic dipoles: 1 s on 4 vCPUs (Intel Xeon).", "Together these used 50 vCPU-minutes."]}}